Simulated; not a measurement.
{"material": "Be(0001) on B-ended NbB₂(0001) (aluminium diboride structure)", "family": "metal films on borides", "design": {"metal": "Be(0001)", "substrate": "NbB2(0001):B"}, "interface": "Be(0001) on B-ended NbB₂(0001) (aluminium diboride structure)", "metal_structure": "hcp", "model": "A clean film on a clean face, at 0 K. It is strained to a common cell with at least six of its atoms to a layer, and never to a smaller one or a multiple of that, even where the two lattices match, so it usually meets the face at many different sites. The work of adhesion is the work to part them, or twice the metal's surface energy if that is less. The contact angle follows from it by the Young–Dupré equation.", "method": "r²SCAN+rVV10 with PAW at 450 eV, in the DFT code. The learned potential PET-MAD searched for the face's reconstruction and the film's placing, and DFT relaxed the lowest that it found, with the ceramic's lower half held and the film's outer layers rigid. There is no dipole correction. Each material's crystal and surface energy, and an insulator's band edges, were calculated once beforehand, and aren't among this design's timed runs.", "check_against_measurements": {"summary": "The work of adhesion was compared with published wetting, mostly read at second hand (Samsonov 1973, Passerone 2006 and 2007, and others). Nearly all is of liquid drops, whose works were divided by 0.78, the median ratio of the liquids' measured tensions to the calculated surface energies. On 18 pairs, changes were 1.21 J/m² off, against 1.36 for predicting none. All 18 were calculated to wet fully, though 13 were measured at over 90°, perhaps on oxidised faces. Each value is then twice the metal's surface energy, whatever the substrate. With one disputed pair, Cu on TiB₂, the method is no better than predicting no change. The height is unchecked. Those pairs are all on TiB₂, ZrB₂ and HfB₂, so the other borides are unchecked, as are films of Sb, Bi and compounds.", "properties": {"work of adhesion": {"bar": "missed, with an error in a change of 1.21 J/m² where at most 0.45 was allowed, and 55% of signs right where 80% were needed", "least_change_taken_as_resolved": "1.3 J/m²"}}}, "work_of_adhesion_J_per_m2": 3.0, "work_to_part_J_per_m2": 3.0, "work_to_part_before_sides_relax_J_per_m2": 3.3, "work_to_part_by_PET_MAD_J_per_m2": 2.29, "given_back_as_sides_relax_J_per_m2": {"film": 0.06, "ceramic": 0.25}, "contact_angle_degrees": 60, "metal_surface_energy_J_per_m2": 1.99, "ceramic_surface_energy_mean_of_both_faces_J_per_m2": 3.32, "first_layer_above_highest_ceramic_atom_angstrom": 1.64, "first_layer_to_nearest_ceramic_atom": {"Be–B": {"least_angstrom": 1.97, "mean_angstrom": 2.04, "film_atoms": 13, "film_atoms_near_the_least": 12, "near_means_within_angstrom": 0.35}, "Be–Nb": {"least_angstrom": 3.51, "mean_angstrom": 3.74, "film_atoms": 13, "film_atoms_near_the_least": 13, "near_means_within_angstrom": 0.35}}, "in_the_top_angstrom_of_a_cell_of_the_bare_face": "2 B", "area_angstrom2": 58.2, "film_principal_strains": [0.0064, 0.0064], "angle_as_laid_between_film_shortest_in_plane_bond_and_face_shortest_repeat_degrees": 5.2, "k_mesh": [4, 4, 1], "structure_relaxed_by_PET_MAD": {"cell_angstrom": [[-7.749, 2.684, 0.0], [-6.199, -5.369, 0.0], [0.0, 0.0, 26.354]], "elements": ["B", "B", "B", "B", "B", "B", "B", "B", "B", "B", "B", "B", "B", "B", "Nb", "Nb", "Nb", "Nb", "Nb", "Nb", "Nb", "B", "B", "B", "B", "B", "B", "B", "B", "B", "B", "B", "B", "B", "B", "Nb", "Nb", "Nb", "Nb", "Nb", "Nb", "Nb", "B", "B", "B", "B", "B", "B", "B", "B", "B", "B", "B", "B", "B", "B", "Nb", "Nb", "Nb", "Nb", "Nb", "Nb", "Nb", "Be", "Be", "Be", "Be", "Be", "Be", "Be", "Be", "Be", "Be", "Be", "Be", "Be", "Be", "Be", "Be", "Be", "Be", "Be", "Be", "Be", "Be", "Be", "Be", "Be", "Be", "Be", "Be", "Be", "Be", "Be", "Be", "Be", "Be", "Be", "Be", "Be", "Be", "Be", "Be", "Be", "Be", "Be", "Be", "Be", "Be", "Be", "Be", "Be", "Be", "Be", "Be"], "positions_angstrom": [[-4.652, 0.897, 13.92], [-9.346, -1.787, 13.736], [-7.753, -4.484, 13.645], [-6.206, -1.783, 13.633], [-12.39, -1.792, 13.648], [-3.077, -1.753, 13.728], [-7.732, 0.855, 13.733], [-9.296, -3.577, 13.657], [-7.778, -0.93, 13.744], [-6.202, -3.578, 13.867], [-4.652, -0.9, 13.667], [-10.868, -0.852, 13.737], [-1.509, -0.902, 13.735], [-6.207, 1.789, 13.655], [-10.85, -2.671, 11.99], [-9.3, 0.002, 12.017], [-7.761, -2.68, 11.988], [-6.208, -0.002, 11.99], [-4.642, -2.672, 11.987], [-3.091, -0.002, 11.99], [-6.196, -5.377, 11.989], [-4.651, 0.896, 10.352], [-9.298, -1.79, 10.337], [-7.751, -4.471, 10.333], [-6.198, -1.789, 10.332], [-12.402, -1.79, 10.333], [-3.103, -1.79, 10.336], [-7.75, 0.899, 10.337], [-9.3, -3.581, 10.332], [-7.747, -0.892, 10.339], [-6.201, -3.579, 10.35], [-4.653, -0.894, 10.332], [-10.85, -0.898, 10.338], [-1.554, -0.892, 10.338], [-6.199, 1.792, 10.332], [-10.849, -2.684, 8.665], [-9.299, -0.0, 8.665], [-7.749, -2.684, 8.665], [-6.199, -0.0, 8.665], [-4.65, -2.684, 8.665], [-3.1, -0.0, 8.665], [0.0, 0.0, 8.665], [-4.65, 0.895, 6.991], [-9.3, -1.79, 6.991], [-7.75, -4.474, 6.991], [-6.2, -1.79, 6.991], [-12.399, -1.79, 6.991], [-3.1, -1.79, 6.991], [-7.75, 0.895, 6.991], [-9.298, -3.579, 6.991], [-7.749, -0.894, 6.991], [-6.199, -3.579, 6.991], [-4.649, -0.894, 6.991], [-10.848, -0.894, 6.991], [-1.549, -0.894, 6.991], [-6.199, 1.79, 6.991], [-10.849, -2.684, 5.5], [-9.299, 0.0, 5.5], [-7.749, -2.684, 5.5], [-6.199, 0.0, 5.5], [-4.65, -2.684, 5.5], [-3.1, 0.0, 5.5], [-6.199, -5.369, 5.5], [-6.103, -2.28, 15.518], [-8.382, -2.042, 15.488], [-9.685, -3.912, 15.552], [-10.969, -5.745, 15.556], [-10.62, -1.804, 15.486], [-11.913, -3.712, 15.55], [-13.272, -5.576, 15.485], [-12.899, -1.607, 15.524], [-14.186, -3.523, 15.477], [-15.506, -5.357, 14.925], [-15.118, -1.424, 15.523], [-16.424, -3.309, 15.478], [-11.552, 0.248, 15.48], [-12.182, -6.307, 17.266], [-8.269, -0.73, 17.273], [-9.561, -2.575, 17.278], [-10.86, -4.456, 17.314], [-10.477, -0.508, 17.27], [-11.799, -2.385, 17.267], [-13.136, -4.273, 17.278], [-12.747, -0.309, 17.243], [-14.072, -2.211, 17.244], [-15.377, -4.077, 17.271], [-7.305, -2.797, 17.243], [-8.593, -4.679, 17.265], [-17.625, -3.835, 17.278], [-6.09, -2.255, 19.069], [-8.355, -2.049, 19.069], [-9.666, -3.907, 19.069], [-10.978, -5.766, 19.069], [-10.62, -1.842, 19.069], [-11.932, -3.701, 19.069], [-13.243, -5.559, 19.069], [-12.885, -1.636, 19.069], [-14.197, -3.494, 19.069], [-15.508, -5.353, 19.069], [-15.15, -1.429, 19.069], [-16.462, -3.288, 19.069], [-11.574, 0.222, 19.069], [-12.17, -6.316, 20.854], [-8.236, -0.741, 20.854], [-9.547, -2.6, 20.854], [-10.859, -4.458, 20.854], [-10.501, -0.535, 20.854], [-11.812, -2.393, 20.854], [-13.124, -4.252, 20.854], [-12.766, -0.328, 20.854], [-14.078, -2.187, 20.854], [-15.389, -4.045, 20.854], [-7.282, -2.806, 20.854], [-8.593, -4.664, 20.854], [-17.654, -3.838, 20.854]]}, "structure_relaxed_by_DFT": {"cell_angstrom": [[-7.749, 2.684, 0.0], [-6.199, -5.369, 0.0], [0.0, 0.0, 26.354]], "elements": ["B", "B", "B", "B", "B", "B", "B", "B", "B", "B", "B", "B", "B", "B", "Nb", "Nb", "Nb", "Nb", "Nb", "Nb", "Nb", "B", "B", "B", "B", "B", "B", "B", "B", "B", "B", "B", "B", "B", "B", "Nb", "Nb", "Nb", "Nb", "Nb", "Nb", "Nb", "B", "B", "B", "B", "B", "B", "B", "B", "B", "B", "B", "B", "B", "B", "Nb", "Nb", "Nb", "Nb", "Nb", "Nb", "Nb", "Be", "Be", "Be", "Be", "Be", "Be", "Be", "Be", "Be", "Be", "Be", "Be", "Be", "Be", "Be", "Be", "Be", "Be", "Be", "Be", "Be", "Be", "Be", "Be", "Be", "Be", "Be", "Be", "Be", "Be", "Be", "Be", "Be", "Be", "Be", "Be", "Be", "Be", "Be", "Be", "Be", "Be", "Be", "Be", "Be", "Be", "Be", "Be", "Be", "Be", "Be", "Be"], "positions_angstrom": [[-4.65, 0.895, 13.881], [-9.341, -1.798, 13.759], [-7.746, -4.47, 13.614], [-6.198, -1.795, 13.605], [-12.403, -1.792, 13.623], [-3.083, -1.751, 13.754], [-7.721, 0.864, 13.764], [-9.312, -3.595, 13.594], [-7.775, -0.931, 13.768], [-6.2, -3.578, 13.849], [-4.658, -0.877, 13.606], [-10.867, -0.854, 13.764], [-1.505, -0.9, 13.766], [-6.18, 1.785, 13.589], [-10.859, -2.682, 11.968], [-9.301, 0.001, 12.032], [-7.762, -2.694, 11.967], [-6.194, -0.014, 11.969], [-4.651, -2.667, 11.969], [-3.092, 0.008, 11.972], [-6.186, -5.374, 11.968], [-4.65, 0.895, 10.347], [-9.294, -1.789, 10.342], [-7.75, -4.472, 10.323], [-6.197, -1.79, 10.322], [-12.4, -1.791, 10.324], [-3.101, -1.794, 10.342], [-7.752, 0.899, 10.344], [-9.299, -3.58, 10.318], [-7.747, -0.891, 10.347], [-6.2, -3.579, 10.345], [-4.651, -0.895, 10.319], [-10.846, -0.899, 10.346], [-1.555, -0.895, 10.346], [-6.199, 1.791, 10.318], [-10.849, -2.684, 8.665], [-9.299, 0.0, 8.665], [-7.749, -2.684, 8.665], [-6.199, 0.0, 8.665], [-4.65, -2.684, 8.665], [-3.1, 0.0, 8.665], [0.0, 0.0, 8.665], [-4.65, 0.895, 6.991], [-9.3, -1.79, 6.991], [-7.75, -4.474, 6.991], [-6.2, -1.79, 6.991], [-12.399, -1.79, 6.991], [-3.1, -1.79, 6.991], [-7.75, 0.895, 6.991], [-9.298, -3.579, 6.991], [-7.749, -0.894, 6.991], [-6.199, -3.579, 6.991], [-4.649, -0.894, 6.991], [-10.848, -0.894, 6.991], [-1.549, -0.894, 6.991], [-6.199, 1.79, 6.991], [-10.849, -2.684, 5.5], [-9.299, 0.0, 5.5], [-7.749, -2.684, 5.5], [-6.199, 0.0, 5.5], [-4.65, -2.684, 5.5], [-3.1, 0.0, 5.5], [-6.199, -5.369, 5.5], [-6.104, -2.288, 15.509], [-8.366, -1.993, 15.534], [-9.667, -3.878, 15.509], [-10.952, -5.774, 15.516], [-10.6, -1.775, 15.53], [-11.956, -3.717, 15.504], [-13.316, -5.574, 15.53], [-12.909, -1.606, 15.518], [-14.242, -3.535, 15.531], [-15.515, -5.349, 15.539], [-15.114, -1.427, 15.513], [-16.412, -3.338, 15.525], [-11.522, 0.207, 15.527], [-12.179, -6.309, 17.288], [-8.258, -0.738, 17.33], [-9.56, -2.581, 17.318], [-10.859, -4.457, 17.324], [-10.492, -0.519, 17.33], [-11.804, -2.393, 17.291], [-13.135, -4.273, 17.318], [-12.75, -0.316, 17.279], [-14.077, -2.209, 17.281], [-15.383, -4.063, 17.331], [-7.301, -2.798, 17.279], [-8.597, -4.674, 17.29], [-17.63, -3.838, 17.317], [-6.09, -2.254, 19.106], [-8.355, -2.048, 19.106], [-9.667, -3.906, 19.106], [-10.978, -5.764, 19.106], [-10.62, -1.841, 19.106], [-11.932, -3.7, 19.106], [-13.243, -5.558, 19.106], [-12.886, -1.635, 19.106], [-14.197, -3.493, 19.106], [-15.508, -5.352, 19.106], [-15.151, -1.428, 19.106], [-16.462, -3.287, 19.106], [-11.574, 0.224, 19.106], [-12.17, -6.315, 20.892], [-8.236, -0.74, 20.892], [-9.548, -2.598, 20.892], [-10.859, -4.457, 20.892], [-10.501, -0.533, 20.892], [-11.813, -2.392, 20.892], [-13.124, -4.25, 20.892], [-12.766, -0.327, 20.892], [-14.078, -2.185, 20.892], [-15.389, -4.044, 20.892], [-7.282, -2.805, 20.892], [-8.594, -4.663, 20.892], [-17.654, -3.837, 20.892]]}, "notes_on_the_results": {"warnings": ["The ceramic's top, from which the height is taken, is at its highest B, and 0.27 Å above the bare face's. Of the atoms in its outer 1 Å, 8 of 14 B have risen by 0.14 to 0.27 Å. The rest have kept their heights within 0.1 Å."]}, "run_times": ["search of a film's placings with PET-MAD (115 atoms): 119 s on 16 vCPUs (AMD EPYC).", "r²SCAN+rVV10 relaxation of a slab, 5 runs (52 to 115 atoms): 22 to 415 s each on 16 vCPUs (AMD EPYC)."]}